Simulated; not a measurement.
{"formula": "Pt", "space_group": "Fm-3m", "property": "dilute substitutional solute", "of": {"solute": "Sb"}, "method": {"name": "r²SCAN supercell, relaxed in a fixed cell and corrected for its strain", "program": "dft", "known_error": "In pure non-magnetic metals, plain r²SCAN missed 22 measured heats of solution by 0.13 eV on average and up to 0.5, 32 changes of volume by 0.6 Å³ and up to 3.8, with transition metals' the worst, and 18 bindings with a vacancy by 0.07 eV and up to 0.2, and all three heats at saturation were 0.3 to 0.7 eV too high."}, "notes": ["One atom of Sb took the place of one of Pt in a supercell of 48 atoms that repeats every 9.7 Å, and the atoms were relaxed in the fixed cell.", "No site between the atoms was calculated. Each relaxation kept its starting symmetry, so a lower form with less would have been missed. Zero-point motion and the entropy of vibrations are left out.", "The values leave out spin–orbit coupling."], "caution": "The crystal's structure or ground state is in some doubt; see the notes after the results.", "structure": {"cell": {"a": 3.94}, "sites": [["Pt", "4a", 0, 0, 0]], "relaxed_in": "r²SCAN", "starting_structure": "a measured one from the Crystallography Open Database"}, "values": {"replaces": "Pt", "heat_of_solution_from_its_element_eV": -0.67, "heat_of_solution_at_saturation_eV": 0.38, "change_of_volume_Å3_per_solute_atom": 4.4, "strongest_binding_with_a_neighbouring_vacancy_eV": 0.33}, "ground_state": {"method": "r²SCAN", "program": "dft", "energy_above_hull_meV_per_atom": 0, "magnetic_order": "none"}, "notes_on_the_results": {"notes": ["Its heat of solution is −0.67 eV, counted from rhombohedral Sb (space group R-3m), so dissolving it gives off heat. At saturation the heat is 0.38 eV, with a chemical potential, counted from the element at 0 K, of −1.06 eV for Sb, in equilibrium with solid Pt₅Sb₂ (structure by analogy). That heat depends on how stable solid Pt₅Sb₂ really is, for which only a predicted structure was used. The higher that is, the less dissolves.", "Relaxing moves the nearest atoms: 12 Pt by 0.01 Å outwards on average. By the cell's stress and the host's bulk modulus, each atom of Sb would swell the crystal by 4.4 Å³, or 29% of a mean atom's volume. For the fixed cell's strain, 0.01 eV has been taken off its energy there. No moment was put on the solute.", "Its binding energy with a vacancy of Pt at 2.79 Å is 0.33 eV, so they attract. There the Sb moves 0.12 Å towards the empty site. That is counted from the solute and the vacancy in cells of their own, with every cell corrected for its strain.", "The remaining notes are on the crystal's structure and ground state.", "Learned potentials relaxed some other structures of this formula and put them higher, and DFT didn't calculate them, so one may still be lower."]}, "run_times": {"this_property": ["Choice of a supercell: 4 s on 16 vCPUs (AMD EPYC).", "r²SCAN single point, 3 runs (1 atom, 10,080 k-points): 39 to 46 s each on 4 vCPUs (AMD EPYC), summing to 2.1 min.", "r²SCAN single point, 6 runs: from 70 s (47 atoms, 3×3×3 k-mesh, spin-polarised) to 4.4 min (47 atoms, 210 k-points) on 16 vCPUs (AMD EPYC), summing to 17 min.", "r²SCAN relaxation in a fixed cell, 6 runs (3×3×3 k-mesh): from 29 s (48 atoms, 4 steps) to 98 s (47 atoms, 5 steps) on 16 vCPUs (AMD EPYC), summing to 5.0 min.", "Together these used 6.0 vCPU-hours.", "Its runs, timed or not, include those on the perfect crystal, but not any shared ones behind its elements' energies and its competing phases."]}}